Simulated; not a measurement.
{"formula": "MgNiPdZn", "space_group": "F-43m", "property": "optical response and colour of a metal", "method": {"name": "r²SCAN", "program": "dft", "known_error": "In our tests on 21 metals, its reflectance near 633 nm missed the measured one by 4 percentage points in the median, but by 19 to 28 in copper, TiN and AuAl₂, and in an earlier test by 38 in VN."}, "notes": ["The spectrum is that of independent particles, without local fields or spin–orbit coupling. The free electrons' damping isn't calculated, but taken as 0.1 eV. The transitions between bands are smeared by 0.1 eV, and their lifetimes, which would smooth peaks and dips, are left out.", "A reflectance is a flat surface's at normal incidence, and the colour is that of its mirror reflection in daylight. They and ε are means over polarisations. The film is free-standing and has that mean ε, and the sunlight is AM1.5G. The sphere is far smaller than the wavelength, and a value for a range is a mean over photon energy. The dip is the lowest clear local minimum from 390 to 750 nm, and its place is only rough.", "These are the figures of the magnetic order that is given, and can change much with that order. The plasma energy and colour can be far off if the moments are false.", "The lowest plasmon is taken as the first energy at which ε₁ rises through zero with an ε₂ under 2, or under 5 if that zero is sharp. The strongest peak of energy loss can lie far higher. Over 8 eV ε₁ often grazes zero, so the plasmon can be many eV wide, and another zero could have counted. Its energy hasn't been tested against measurement."], "caution": "The crystal's structure or ground state is in some doubt; see the notes after the results.", "structure": {"cell": {"a": 6.019}, "sites": [["Mg", "4a", 0, 0, 0], ["Ni", "4c", 0.25, 0.25, 0.25], ["Pd", "4d", 0.75, 0.75, 0.75], ["Zn", "4b", 0.5, 0.5, 0.5]], "relaxed_in": "r²SCAN", "starting_structure": "a calculated one from the Open Quantum Materials Database"}, "values": {"unscreened_plasma_energy_of_free_electrons_eV": 6.52, "lowest_plasmon_eV": 12.84, "interband_onset_eV": null, "reflectance_percent": {"450 nm": 54, "550 nm": 60, "633 nm": 56, "650 nm": 57}, "permittivity_at_633_nm": {"ε1": -5.0, "ε2": 14}, "dip_in_reflectance": {"wavelength_nm": 610, "reflectance_percent": 56}, "interband_ε2": {"0.5 eV": 31, "0.75 eV": 21, "1 eV": 17, "1.25 eV": 16, "1.5 eV": 15, "2 eV": 14, "3 eV": 7.7, "5 eV": 5.1}, "plasmonic_quality_−ε1/ε2_at_633_nm": 0.35, "colour_CIELAB": {"L*": 81, "a*": -5, "b*": 4, "C*": 6}, "sunlight_absorbed_by_an_opaque_piece_percent": 33, "daylight_through_a_10_nm_film_percent": 29, "absorption_of_a_small_sphere_in_water_um2_per_um3": {"400 to 700 nm": 24, "700 to 1350 nm": 5.8}, "mean_interband_ε2_from_800_to_2500_nm": 19}, "ground_state": {"method": "r²SCAN", "program": "dft", "energy_above_hull_meV_per_atom": 101, "magnetic_order": "ferromagnetic", "kind_of_order_is_decided_in_this_method": false}, "notes_on_the_results": {"notes": ["The mean ε₁ first rises through zero at 7.59 eV, but with an ε₂ of 3.0 that is too damped to count as a plasmon. With such a loss a zero counts only if its width is under a fifth of its energy, and this one's width is more than that energy. The lowest zero that is sharp, or has little loss, is the plasmon at 12.84 eV.", "The mean ε₂ of the transitions between bands is already over 1 at 0.3 eV, the lowest energy that is looked at, so no onset is given. A clear window, in which it stays under 1 just above the plasmon, is looked for only where the plasmon lies under 5 eV.", "The absorption of a small sphere of it in water has no strong, clear peak between 0.5 and 5 eV, but rises to 79 μm² per μm³ by 5 eV. The sphere's plasmon needs ε₁ near −3.5 and a small ε₂.", "The remaining notes are on the crystal's structure and ground state.", "The magnetic order is undecided, since the lowest states are too close to rank with confidence. DFT often gives a metal weak moments that the real one lacks, so this one's may not be real."]}, "run_times": {"this_property": ["r²SCAN single point with independent-particle optics (4 atoms, 16×16×16 k-mesh, 59 bands, k·p interpolation between the k-points, spin-polarised): 2.0 min on 4 vCPUs (Intel Xeon)."]}}